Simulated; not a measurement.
{"formula": "BaEr2S4", "space_group": "Pnma", "property": "refractive index and optical absorption", "method": {"name": "r²SCAN by independent particles, moved to HSE06's gap, without excitons, local fields, phonons or spin–orbit coupling", "program": "our DFT code"}, "notes": ["The 4f electrons of Er are held in the core, so every transition from or to them is missing, and the real crystal can absorb light below these onsets.", "The onsets share the error of HSE06's gap. In our tests on six semiconductors with 4f electrons in the core, HSE06's gap was narrower than the measured one, mostly an edge of absorption, by 0.35 eV on average and by up to 0.6.", "The remaining notes are on the crystal's structure and ground state.", "Er is calculated as trivalent, with its 4f electrons held in the core, so their moment and levels are left out. Its PAW file is pslibrary's, regenerated with an added f projector that was set by agreement with VASP.", "The gap in r²SCAN is usually too narrow, but the 4f levels that are left out, above all Pr's and Tb's, can really lie inside a wide gap, and make the real one narrower still."], "structure": {"cell": {"a": 12.227, "b": 4.001, "c": 14.422}, "sites": [["Ba", "4c", 0.2416, 0.25, 0.1624], ["Er", "4c", 0.0656, 0.25, 0.3913], ["Er", "4c", 0.0792, 0.25, 0.8988], ["S", "4c", 0.0816, 0.25, 0.5763], ["S", "4c", 0.2934, 0.25, 0.8396], ["S", "4c", 0.3774, 0.25, 0.5235], ["S", "4c", 0.4765, 0.25, 0.2832]], "relaxed_in": "r²SCAN", "starting_structure": "a measured one from the Crystallography Open Database"}, "values": {"refractive_index_at_long_wavelengths": 2.33, "electronic_permittivity": 5.42, "refractive_index_at_589_nm": 2.44, "refractive_index_at_589_nm_by_polarisation": {"along a": 2.41, "along b": 2.47, "along c": 2.45}, "birefringence_at_long_wavelengths": 0.047, "birefringence_at_589_nm": 0.06, "abbe_number": null, "onset_of_direct_absorption_at_1_per_μm_eV": 3.46, "onset_above_band_gap_eV": 0.83, "onset_of_direct_absorption_at_10_per_μm_eV": 4.07, "direct_absorption_at_589_nm_per_μm": 0, "efficiency_of_an_ideal_solar_cell_0.5_μm_thick_by_direct_absorption_percent": 2.0}, "ground_state": {"method": "r²SCAN", "program": "our DFT code", "energy_above_hull_meV_per_atom": 0, "magnetic_order_without_4f_moments": "none"}, "notes_on_the_results": {"notes": ["Every transition is moved up by 0.52 eV, which makes the least direct gap 2.63 eV, as in HSE06. That is also its band gap.", "The transition across r²SCAN's least direct gap, at Γ, is forbidden or nearly so: its Kane energy 2|p|²/m is under 0.01 eV. The first transition at that point whose mean Kane energy is 1 eV or more lies 0.99 eV higher.", "Direct absorption that is under 1 per μm, but can still matter in a thick piece, begins at the least direct gap of 2.63 eV.", "Some polarisation reaches 1 per μm at 3.28 eV, and at 3.57 eV all of them do, a spread of 0.29 eV. By axis, it is first reached at 3.46 eV along a, 3.57 eV along b and 3.28 eV along c.", "Up to 10 eV, the mean ε₂, smoothed, has peaks of 8.2 at 4.9 eV and 7.9 at 7.2 eV.", "The mean index rises by 0.0938 from 656 to 486 nm, for an Abbe number of 15.4, which doesn't count, since the crystal absorbs at or near those wavelengths.", "Sunlight (AM1.5G) offers 4.7 mA/cm² above the band gap of 2.63 eV, of which a film 500 nm thick on a mirror, with no reflection at its front, absorbs 0.9. With only the radiative loss of a perfect absorber with that gap, a film's efficiency would be 2.0%."], "on_the_method": {"known_error": "We have no test with 4f electrons held in the core, and in our tests on 54 other crystals with direct gaps over 1.2 eV, it missed the refractive index measured below the gap by 3% on average."}}, "run_times": {"this_property": ["Our DFT code, HSE06 single point with band energies (28 atoms, 12 k-points, bands at 2 k-points): 3.4 min on 32 vCPUs (AMD EPYC).", "Our DFT code, r²SCAN single point with independent-particle optics (28 atoms, 24 k-points, 188 empty bands): 9.1 min on 16 vCPUs (AMD EPYC).", "Our DFT code, r²SCAN single point with independent-particle optics (28 atoms, 24 k-points, 1 k-point for the optics, 109 empty bands): 70 s on 4 vCPUs (AMD EPYC).", "Together these used 4.3 vCPU-hours."]}}